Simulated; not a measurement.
{"formula": "Mn2Rh3Pt3", "space_group": "Pmmm", "property": "electric field gradients and quadrupole couplings", "method": {"name": "r²SCAN", "program": "dft", "known_error": "These runs use the DFT code's usual PAW data, as the ground state did."}, "notes": ["The gradients are for atoms at rest. Vzz is the tensor's principal value of largest size. A coupling is the size of eQVzz/h, for the isotope's tabulated quadrupole moment Q (Stone, IAEA, INDC(NDS)-0833, 2021). A site's number counts its element's sites in the structure's order.", "Spin–orbit coupling is left out, which can move the gradients at and beside Pt. In our tests it moved some heavy elements' by next to nothing, and Bi's in Bi₂Se₃ by over half.", "The gradients are those of the magnetic state, whose order, uneven filling of the orbitals or slight distortion can give a site a gradient or an asymmetry that the structure's symmetry forbids. Where it makes a site's atoms differ, the largest is given. An NQR line leaves out the hyperfine field of that order, which would split it.", "The remaining notes are on the crystal's structure and ground state.", "r²SCAN can give a metal moments that are too large, or that the real one lacks, and can choose the wrong order."], "caution": "Some of these results are doubtful; see the notes after them.", "values": {"sites": {"Mn": {"Vzz_1e21_V_per_m2": -0.7, "asymmetry": 0.02, "isotope": "55Mn", "quadrupole_coupling_size_MHz": 5.61, "highest_NQR_line_MHz": 1.68}, "Rh1": {"Vzz_1e21_V_per_m2": 1.74, "asymmetry": 0.57}, "Rh2": {"Vzz_1e21_V_per_m2": 0.46, "asymmetry": 0.59}, "Rh3": {"Vzz_1e21_V_per_m2": 2.44, "asymmetry": 0.21}, "Pt1": {"Vzz_1e21_V_per_m2": -4.68, "asymmetry": 0.25, "Vzz_axis": "along a"}, "Pt2": {"Vzz_1e21_V_per_m2": -5.21, "asymmetry": 0.42, "Vzz_axis": "along c"}}}, "structure": {"cell": {"a": 3.851, "b": 3.881, "c": 7.679}, "sites": [["Mn", "2q", 0, 0, 0.2479], ["Rh", "1b", 0.5, 0, 0], ["Rh", "1d", 0.5, 0, 0.5], ["Rh", "1e", 0, 0.5, 0], ["Pt", "1g", 0, 0.5, 0.5], ["Pt", "2t", 0.5, 0.5, 0.2467]], "relaxed_in": "r²SCAN", "starting_structure": "a calculated one from the Alexandria database"}, "ground_state": {"method": "r²SCAN", "program": "dft", "energy_above_hull_meV_per_atom": 21, "magnetic_order": "antiferromagnetic"}, "notes_on_the_results": {"notes": ["By Löwdin's projections in the DFT code, Pt1's d orbitals hold 8.98 electrons, and dxy + dx²−y² − (dxz + dyz)/2 − dz² is +0.06, with z along the axis of Vzz; Pt2's d orbitals hold 8.94 electrons, and dxy + dx²−y² − (dxz + dyz)/2 − dz² is +0.06, with z along the axis of Vzz. These counts move charge from anions to cations, so they compare only between sites with like neighbours, and to about 0.03 electron. A positive imbalance makes Vzz more positive, but uneven p orbitals, which aren't counted, often outweigh it.", "The gradient at Pt1 and Pt2 is what is left of large parts that cancel.", "At Mn, Rh1, Rh2 and Rh3, a coarser mesh of k-points may change the gradient by up to a quarter, or by 0.04 × 10²¹ V/m² where it is small.", "We haven't compared a gradient at Pt1 and Pt2 with measurement, so the known error doesn't cover it."]}, "run_times": {"this_property": ["r²SCAN single point with electric field gradients (16 atoms, 792 k-points, spin-polarised): 91 s on 16 vCPUs (Intel Xeon).", "r²SCAN single point with electric field gradients on a coarser k-mesh as a check (16 atoms, 400 k-points, spin-polarised): 51 s on 16 vCPUs (Intel Xeon).", "r²SCAN single point (16 atoms, 400 k-points, spin-polarised): 79 s on 16 vCPUs (AMD EPYC).", "Together these used 59 vCPU-minutes."]}}